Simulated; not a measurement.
{"formula": "Rb5LiBi2", "space_group": "P6_3/mmc", "property": "relaxed structure and formation energy", "method": {"name": "r²SCAN+rVV10", "program": "dft"}, "notes": ["A learned potential took the relaxation's first steps, and DFT finished it. No distortion of lower symmetry was looked for, except any that an order of spins or orbitals brings, so the crystal may be unstable against one.", "The hull is built from a list of measured and predicted phases of these elements, in the same method. Most of those were relaxed by a learned potential and then loosely by DFT, which in a few left the potential's cell as it was.", "Without spin–orbit coupling, which lowers free atoms of Tl, Pb, Bi and Po, the cohesive energy is too high.", "A label such as Rb1 counts that element's sites, in the structure's order.", "The formation energy is relative to bcc Rb, bcc Li and rhombohedral Bi.", "Our list of phases has no other structure of this formula, so none was compared.", "Without spin–orbit coupling, the gap in r²SCAN+rVV10 of a compound of Pb, Bi or Po can be far wider than the real one, as it is in PbTe and Bi₂Te₃.", "With spin–orbit coupling a gap in r²SCAN+rVV10 is usually too narrow, so it needn't be nearer the real one than the gap without."], "caution": "Some of these results are doubtful; see the notes after them.", "structure": {"cell": {"a": 6.383, "c": 21.247}, "sites": [["Rb", "2c", "1/3", "2/3", 0.25], ["Rb", "4e", 0, 0, 0.1367], ["Rb", "4f", "1/3", "2/3", 0.0519], ["Li", "2d", "1/3", "2/3", 0.75], ["Bi", "4f", "1/3", "2/3", 0.6241]], "relaxed_in": "r²SCAN+rVV10", "before_relaxation": {"source": "a calculated one from the Alexandria database", "space_group": "P6_3/mmc", "cell": {"a": 6.493, "c": 21.738}, "sites": [["Rb", "2c", "1/3", "2/3", 0.25], ["Rb", "4e", 0, 0, 0.139], ["Rb", "4f", "1/3", "2/3", 0.0507], ["Li", "2d", "1/3", "2/3", 0.75], ["Bi", "4f", "1/3", "2/3", 0.6247]]}}, "values": {"formation_energy_eV_per_atom": -0.492, "energy_above_hull_meV_per_atom": 18, "cohesive_energy_eV_per_atom": 1.85, "band_gap_eV": 0.26, "gap_is_direct": false, "least_direct_gap_eV": 0.4, "density_g_per_cm3": 3.78, "volume_Å3_per_atom": 46.86, "magnetic_order": "none", "formation_energy_with_spin_orbit_eV_per_atom": -0.488, "band_gap_with_spin_orbit_eV": 0.0, "states_at_fermi_level_with_spin_orbit_per_eV_per_atom": null, "dimensions_of_bonding": 3, "is_polar": false, "nearest_neighbours_Å": {"Li–Bi": 2.67, "Rb–Bi": 3.69, "Rb–Li": 3.69}, "neighbours": {"Rb1": "3 Li at 3.69 Å and 8 Rb (2 at 4.21 and 6 at 4.40 Å)", "Rb2": "3 Bi at 3.69 Å, 6 Rb (3 at 4.10 and 3 at 4.40 Å) and 3 Li at 4.40 Å", "Rb3": "4 Bi (1 at 3.74 and 3 at 3.99 Å) and 7 Rb (3 at 4.10, 1 at 4.21 and 3 at 4.29 Å)", "Li": "2 Bi at 2.67 Å (180° apart) and 3 Rb at 3.69 Å", "Bi": "1 Li at 2.67 Å and 7 Rb (3 at 3.69, 1 at 3.74 and 3 at 3.99 Å) [3 more Rb at 4.55 Å]"}, "lowest_mixture_of_other_formulas": [{"formula": "Rb3Bi", "space_group": "Fm-3m", "share_of_atoms": 0.75, "formation_energy_eV_per_atom": -0.48, "structure_is_from": "the Materials Project"}, {"formula": "RbLi2Bi", "space_group": "Pmmn", "share_of_atoms": 0.25, "formation_energy_eV_per_atom": -0.6, "structure_is_from": "OQMD"}], "energy_above_that_mixture_meV_per_atom": 18}, "notes_on_the_results": {"notes": ["The values with spin–orbit coupling rest on a further run, with no atom moved. All the others leave it out. Its states at the Fermi level have no value with spin–orbit coupling, since the mesh of k-points doesn't resolve so few.", "With a gap as narrow as this crystal's, r²SCAN+rVV10 can put the wrong valley lowest, as it does in Ge.", "The relaxed crystal is itself among the listed phases, one from Alexandria.", "No moments survive from a start with parallel spins.", "The band gap is indirect, from M to Γ. The least direct gap lies at Γ.", "With spin–orbit coupling any gap is at most 0.02 eV."], "on_the_method": {"known_error": "On compounds with a large volume per atom in our tests, it missed measured formation enthalpies by 0.06 eV per atom and volumes by 1.7% on average. Its competing phases and elements may have used any of our builds. Put on one zero, their energies agreed within 0.13 meV per atom in nine of ten, but about one magnetic run in fifty ended in another state."}}, "run_times": {"relaxation_and_ground_state": ["The learned potential PET-MAD, first guess at the structure, which DFT may not use (16 atoms): 9 s on 4 vCPUs (AMD EPYC).", "r²SCAN+rVV10 single point, 4 runs (16 atoms, 32 k-points): from 17 s (light settings) to 45 s (spin-polarised, light settings) on 4 vCPUs (Intel Xeon), summing to 2.0 min.", "r²SCAN+rVV10 relaxation, 2 runs (16 atoms): 16 s (72 k-points, 2 steps) and 23 s (50 k-points, 6 steps) on 16 vCPUs (Intel Xeon).", "r²SCAN+rVV10 single point with band energies, 2 runs (16 atoms, 50 k-points): 5 s (bands at 18 k-points) and 26 s (bands at 44 k-points) on 16 vCPUs.", "r²SCAN+rVV10+SOC single point with band energies (16 atoms, 32 k-points, bands at 7 k-points): 18 s on 16 vCPUs (Intel Xeon).", "r²SCAN+rVV10+SOC single point with density of states (16 atoms, 50 k-points, 400-point k-mesh for the density of states): 5.3 min on 16 vCPUs (Intel Xeon).", "Together these used 1.9 vCPU-hours."]}}